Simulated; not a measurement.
{"formula": "ScFeSi", "space_group": "I4/mmm", "property": "electric field gradients and quadrupole couplings", "method": {"name": "r²SCAN", "program": "dft", "known_error": "In our tests on 74 crystals, none a known magnet or with a U, 83 quadrupole couplings lay typically 10% from the measured ones, but small ones can be far off, and in four salts with nearly degenerate d orbitals Fe's Mössbauer splittings were mostly 1.6 to 3 times too large."}, "notes": ["The gradients are for atoms at rest. Vzz is the tensor's principal value of largest size. A coupling is the size of eQVzz/h, for the isotope's tabulated quadrupole moment Q (Stone, IAEA, INDC(NDS)-0833, 2021).", "The gradients are those of the magnetic state, whose order, uneven filling of the orbitals or slight distortion can give a site a gradient or an asymmetry that the structure's symmetry forbids. Where it makes a site's atoms differ, the largest is given. An NQR line leaves out the hyperfine field of that order, which would split it.", "The remaining notes are on the crystal's structure and ground state.", "r²SCAN puts the magnetic metals Cr, Fe and Co too low in energy beside many of their compounds, so one that has been made can seem unstable, most of all where that element is among its competing phases.", "r²SCAN can give a metal moments that are too large, or that the real one lacks, and can choose the wrong order."], "caution": "Some of these results are doubtful; see the notes after them.", "structure": {"cell": {"a": 3.742, "c": 13.561}, "sites": [["Sc", "4e", 0, 0, 0.1694], ["Fe", "4c", 0, 0.5, 0], ["Si", "4e", 0, 0, 0.3828]], "relaxed_in": "r²SCAN", "starting_structure": "a calculated one from the Alexandria database"}, "values": {"sites": {"Sc": {"Vzz_1e21_V_per_m2": -1.03, "asymmetry": 0.0, "Vzz_axis": "along c (towards a neighbouring Si)", "isotope": "45Sc", "quadrupole_coupling_size_MHz": 5.5, "highest_NQR_line_MHz": 1.18}, "Fe": {"Vzz_1e21_V_per_m2": 0.19, "asymmetry": 0.77}, "Si": {"Vzz_1e21_V_per_m2": 0.63, "asymmetry": 0.0}}}, "ground_state": {"method": "r²SCAN", "program": "dft", "energy_above_hull_meV_per_atom": 39, "magnetic_order": "ferromagnetic"}, "notes_on_the_results": {"notes": ["At Fe and Si, a coarser mesh of k-points may change the gradient by up to a quarter, or by 0.04 × 10²¹ V/m² where it is small.", "The remaining notes are on the crystal's structure and ground state.", "The crystal lies 39 meV per atom above another structure of this formula, one from the Materials Project in space group Pnma."]}, "run_times": {"this_property": ["r²SCAN single point with electric field gradients, 2 runs (6 atoms, spin-polarised): 17 s (1,944 k-points) and 45 s (4,096 k-points) on 16 vCPUs."]}}